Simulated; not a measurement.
{"formula": "K3Fe(CN)6", "space_group": "P2_1/c", "property": "band gap", "method": {"name": "HSE06, without phonons or spin–orbit coupling", "program": "dft", "known_error": "In our tests on 44 magnetic insulators of 3d metals, HSE06 missed the measured gap, mostly an edge of absorption, by 0.7 eV on average, and was usually too wide."}, "notes": ["HSE06 can open a false gap in a magnetic chalcogenide, pnictide or intermetallic compound of V, Cr, Fe, Co or Ni that is really a metal, or make a real gap far too wide: in one of our tests three times the measured one.", "Excitations within a partly filled d shell can absorb light far below this gap.", "Coordinates of k are in the reciprocal axes of the conventional cell.", "The remaining notes are on the crystal's structure and ground state.", "r²SCAN can choose the wrong magnetic order, or give one to a crystal that really has none."], "caution": "The crystal's structure or ground state is in some doubt; see the notes after the results.", "values": {"band_gap_eV": 3.12, "gap_type": "direct", "valence_top_at": "zone-boundary point k = (0.5, 0, 0)", "conduction_bottom_at": "zone-boundary point k = (0.5, 0, 0)", "least_direct_gap_eV": 3.12}, "structure": {"cell": {"a": 7.063, "b": 10.373, "c": 8.297, "beta": 106.69}, "sites": [["K", "2a", 0, 0, 0], ["K", "4e", 0.4982, 0.2307, 0.8791], ["Fe", "2c", 0, 0, 0.5], ["C", "4e", 0.1209, 0.1665, 0.5342], ["C", "4e", 0.1875, 0.5511, 0.2065], ["C", "4e", 0.185, 0.5578, 0.8858], ["N", "4e", 0.2006, 0.234, 0.0561], ["N", "4e", 0.2984, 0.5814, 0.3341], ["N", "4e", 0.2956, 0.5921, 0.8141]], "relaxed_in": "r²SCAN", "starting_structure": "a measured one from the Crystallography Open Database"}, "ground_state": {"method": "r²SCAN", "program": "dft", "energy_above_hull_meV_per_atom": 118, "band_gap_eV": 0.92, "magnetic_order": "ferromagnetic", "kind_of_order_is_decided_in_this_method": false}, "notes_on_the_results": {"notes": ["Both edges belong to the minority spin.", "The valence bands are as high at the zone-boundary point k = (0.5, 0.5, −0.5), to within 0.01 eV.", "The remaining notes are on the crystal's structure and ground state.", "The magnetic order is undecided, since the lowest states are too close to rank with confidence."]}, "run_times": {"this_property": ["HSE06 single point with band energies (32 atoms, 12 k-points, bands at 7 k-points, spin-polarised): 3.2 min on 16 vCPUs (AMD EPYC)."]}}